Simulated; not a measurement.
{"material": "amorphous Hf₇₈Mg₂₂ oxide", "family": "amorphous high-κ oxides", "design": {"base": "Hf", "second": "Mg", "second_percent": 22, "third": null, "third_percent": 0, "fourth": null, "fourth_percent": 0, "nitrogen": 0}, "nominal_atomic_percent": {"Hf": 28.06, "Mg": 7.91, "O": 64.03}, "method": "One cell of this glass, which learned potentials quenched from the melt and DFT then relaxed. One cell's values scatter about the glass's. Springs kept the hot anions from pairing. So fast a quench leaves more disorder than a real glass has, and the composition may really crystallise or unmix. VASP then calculated the cells in r²SCAN+rVV10 at one k-point, without spin. A cell counts as relaxed if no force is over 0.15 eV/Å. A learned potential proposes how the ions follow a strain or a field, and directions in which it slides are pinned. That can leave one cell's modulus a fifth too high. The moduli are Voigt's averages, an upper bound. Neighbours are counted within 1.32 times the cation's usual distance to its three nearest anions, and their means are over the cations. The mean bond length averages each kind of bond's median. The formation energy is from the elements' crystals and molecules, whose runs had their own cutoff and k-meshes, with no correction. The electrons' responses are plain r²SCAN's. The spectrum is of independent electrons on a finer mesh, with the empty bands raised by HSE06's shift. Tauc's line is fitted where α is 30,000 to 200,000 per cm, and no gap is given where it ends well below the cells' lowest transitions. The index is at 633 nm, from ε∞ in a finite field, with that spectrum's dispersion.", "check_against_measurements": {"summary": "Against measurements on dense films and bulk glasses of oxides and oxynitrides, this method's mean error, and its root-mean-square error in a change, were: density 1% low and 5% (45 cases); Young's modulus 18% low and 21% (29 cases); index 1% high and 3% (34 cases); dielectric constant κ 3% low and 37% (76 cases); Tauc gap 13% low and 23% (31 cases, and 1 with no value). Over amorphous materials of all sorts, they were 1% high and 2% for 50 bond lengths, and 1% high and 13% for 53 coordination numbers. No formation energy or thermal conductivity was compared.", "properties": {"density": {"bar": "met", "least_change_taken_as_resolved": "12%"}, "Young's modulus": {"bar": "missed, with an error in a change of 21% (23% among films), against a bar of 11% and 64% for predicting no change", "least_change_taken_as_resolved": "26%"}, "refractive index": {"bar": "missed, with an error in a change of 4.1% among films, against a bar of 3.5% and 19% for predicting no change", "least_change_taken_as_resolved": "7%"}, "dielectric constant κ": {"bar": "missed, with an error in a change of 37% (45% among films), against a bar of 15% and 90% for predicting no change", "least_change_taken_as_resolved": "57%"}, "Tauc gap": {"bar": "missed, with an error in a change of 23%, against a bar of 9% and 39% for predicting no change", "least_change_taken_as_resolved": "26%"}, "mean bond length": {"bar": "missed, with an error in a change of 2.7% among films, against a bar of 2% and 22% for predicting no change", "least_change_taken_as_resolved": "4%"}, "mean coordination number": {"bar": "missed, with an error in a change of 13% (15% among films), against a bar of 10% and 69% for predicting no change", "least_change_taken_as_resolved": "17%"}}}, "atoms_in_the_cell": {"Hf": 28, "Mg": 8, "O": 64}, "density_g_per_cm3": 8.234, "youngs_modulus_gpa": 134.534, "mean_coordination": 5.889, "mean_bond_length_angstrom": 2.087, "formation_energy_ev_per_atom": -3.59, "bulk_modulus_gpa": 120.714, "shear_modulus_gpa": 51.183, "failures": [], "structure_from_the_learned_potential": {"cubic_cell_side_angstrom": 10.797, "positions_angstrom": {"Hf": [[3.847, 4.065, 1.716], [2.707, 0.858, 7.748], [8.236, 8.572, 7.701], [3.101, 8.534, 4.599], [7.644, 0.782, 8.589], [7.989, 1.277, 1.101], [4.389, 6.706, 10.005], [1.749, 3.802, 9.521], [4.805, 2.095, 9.955], [10.449, 4.338, 1.252], [10.788, 10.642, 6.836], [7.988, 8.055, 0.219], [9.626, 6.951, 2.748], [2.637, 9.325, 10.091], [2.731, 4.061, 4.784], [1.758, 1.807, 1.569], [9.75, 5.641, 8.636], [5.783, 6.645, 2.693], [6.484, 3.054, 3.617], [2.102, 6.404, 7.539], [5.523, 6.319, 6.454], [7.183, 4.666, 0.394], [10.654, 0.545, 10.018], [8.102, 9.671, 3.062], [10.521, 3.116, 6.577], [5.526, 10.14, 5.72], [0.605, 9.443, 1.907], [5.048, 2.594, 6.424]], "Mg": [[2.341, 6.779, 2.086], [8.213, 1.515, 5.337], [5.731, 9.986, 10.583], [10.353, 1.373, 3.514], [2.576, 0.943, 4.496], [8.106, 5.345, 5.375], [10.697, 7.495, 5.683], [7.518, 3.702, 7.842]], "O": [[9.555, 6.374, 4.597], [3.476, 5.389, 6.297], [9.921, 8.952, 3.461], [5.31, 3.938, 10.65], [6.337, 6.074, 4.497], [3.948, 10.35, 4.432], [10.779, 4.838, 10.131], [2.895, 5.413, 9.314], [8.171, 3.434, 4.565], [0.802, 2.224, 10.482], [4.004, 6.018, 1.104], [9.88, 0.157, 1.089], [0.431, 5.877, 2.229], [2.81, 2.595, 3.181], [8.025, 4.672, 9.423], [9.153, 4.599, 6.997], [0.133, 6.913, 7.632], [8.881, 1.566, 10.002], [8.473, 3.269, 1.194], [1.56, 10.73, 0.506], [8.552, 2.04, 7.257], [1.852, 10.595, 6.114], [0.642, 1.734, 7.805], [4.441, 8.607, 10.729], [8.799, 5.719, 1.302], [10.205, 1.236, 5.46], [4.713, 8.266, 6.004], [1.751, 8.195, 0.686], [5.455, 6.49, 8.416], [7.282, 9.901, 1.203], [1.324, 10.299, 8.705], [1.986, 4.041, 0.85], [9.72, 9.046, 6.337], [6.46, 0.978, 10.382], [9.494, 10.411, 8.5], [7.498, 7.031, 6.734], [7.128, 10.221, 7.106], [8.855, 7.347, 9.29], [1.222, 0.381, 3.05], [4.794, 3.512, 4.577], [5.96, 4.596, 2.288], [8.479, 0.867, 3.26], [3.049, 5.217, 3.234], [6.442, 6.648, 0.371], [3.849, 0.185, 9.527], [4.549, 0.579, 7.025], [7.255, 9.291, 9.499], [3.28, 2.655, 8.668], [6.13, 2.28, 8.255], [1.87, 7.524, 5.854], [6.315, 1.865, 2.093], [0.78, 3.766, 5.086], [0.906, 4.463, 7.776], [4.25, 7.708, 3.222], [3.016, 2.302, 6.032], [6.91, 9.507, 4.503], [0.107, 2.74, 2.317], [1.627, 8.33, 3.254], [2.911, 7.832, 8.74], [9.805, 8.302, 1.03], [6.247, 1.484, 5.216], [6.17, 4.36, 6.642], [7.579, 7.675, 2.476], [3.663, 2.105, 0.803]]}}, "structure_relaxed_by_dft": {"cubic_cell_side_angstrom": 10.783, "positions_angstrom": {"Hf": [[3.84, 4.054, 1.715], [2.701, 0.85, 7.734], [8.231, 8.569, 7.691], [3.085, 8.553, 4.607], [7.628, 0.784, 8.58], [7.985, 1.268, 1.104], [4.387, 6.693, 9.992], [1.752, 3.795, 9.501], [4.803, 2.1, 9.934], [10.446, 4.335, 1.24], [0.004, 10.607, 6.827], [7.974, 8.05, 0.22], [9.606, 6.933, 2.748], [2.64, 9.31, 10.073], [2.716, 4.059, 4.774], [1.757, 1.797, 1.555], [9.717, 5.637, 8.632], [5.751, 6.64, 2.673], [6.479, 3.047, 3.632], [2.091, 6.377, 7.535], [5.508, 6.318, 6.432], [7.173, 4.653, 0.41], [10.646, 0.542, 9.99], [8.086, 9.645, 3.069], [10.491, 3.107, 6.567], [5.515, 10.142, 5.723], [0.6, 9.429, 1.897], [5.02, 2.617, 6.427]], "Mg": [[2.341, 6.78, 2.098], [8.198, 1.494, 5.335], [5.728, 9.979, 10.59], [10.345, 1.398, 3.522], [2.581, 0.95, 4.477], [8.084, 5.341, 5.38], [10.691, 7.471, 5.667], [7.513, 3.697, 7.819]], "O": [[9.539, 6.351, 4.594], [3.478, 5.355, 6.298], [9.904, 8.928, 3.455], [5.296, 3.939, 10.641], [6.317, 6.08, 4.482], [3.962, 10.36, 4.415], [10.772, 4.835, 10.105], [2.901, 5.396, 9.308], [8.179, 3.419, 4.572], [0.796, 2.226, 10.461], [4.01, 6.018, 1.116], [9.881, 0.161, 1.085], [0.436, 5.876, 2.224], [2.811, 2.598, 3.168], [8.008, 4.659, 9.415], [9.14, 4.6, 6.99], [0.129, 6.897, 7.619], [8.872, 1.553, 9.991], [8.474, 3.261, 1.185], [1.559, 10.714, 0.491], [8.551, 2.041, 7.247], [1.871, 10.547, 6.093], [0.638, 1.716, 7.791], [4.438, 8.6, 10.724], [8.785, 5.71, 1.295], [10.191, 1.217, 5.459], [4.698, 8.268, 6.009], [1.749, 8.185, 0.688], [5.446, 6.471, 8.397], [7.269, 9.896, 1.209], [1.316, 10.27, 8.68], [1.976, 4.038, 0.847], [9.713, 9.018, 6.324], [6.452, 0.983, 10.368], [9.48, 10.393, 8.479], [7.489, 7.022, 6.73], [7.113, 10.212, 7.105], [8.848, 7.348, 9.281], [1.218, 0.385, 3.045], [4.774, 3.514, 4.574], [5.955, 4.588, 2.293], [8.474, 0.864, 3.246], [3.053, 5.219, 3.229], [6.431, 6.634, 0.37], [3.838, 0.19, 9.51], [4.546, 0.599, 7.022], [7.243, 9.289, 9.488], [3.286, 2.655, 8.636], [6.126, 2.286, 8.243], [1.88, 7.479, 5.842], [6.305, 1.876, 2.089], [0.764, 3.735, 5.063], [0.905, 4.441, 7.758], [4.233, 7.712, 3.235], [2.99, 2.293, 6.015], [6.923, 9.504, 4.532], [0.116, 2.738, 2.301], [1.614, 8.328, 3.263], [2.899, 7.808, 8.739], [9.789, 8.298, 1.035], [6.236, 1.498, 5.223], [6.181, 4.362, 6.608], [7.563, 7.662, 2.468], [3.643, 2.107, 0.782]]}}, "run_times": ["melt and quench on the learned potential PET-MAD-S 1.6 (with VASP's single points, to correct its pressure), 6 runs (100 atoms): 5,430 to 9,739 s each on 4 vCPUs (AMD EPYC, Intel Xeon).", "r²SCAN+rVV10 relaxation in VASP, 6 runs (100 atoms): 250 to 488 s each on 16 vCPUs (AMD EPYC, Intel Xeon).", "r²SCAN response to a field in VASP, 4 runs (100 atoms): 985 to 2,220 s each on 16 vCPUs (AMD EPYC, Intel Xeon).", "r²SCAN+rVV10 force constants in VASP, 4 runs (100 atoms): 435 to 801 s each on 16 vCPUs (AMD EPYC, Intel Xeon).", "r²SCAN+rVV10 elastic constants in VASP, 6 runs (100 atoms): 745 to 1,192 s each on 16 vCPUs (AMD EPYC, Intel Xeon).", "HSE06 levels in VASP, 4 runs (100 atoms): 148 to 271 s each on 16 vCPUs (AMD EPYC, Intel Xeon).", "r²SCAN optical spectrum in VASP, 4 runs (100 atoms): 412 to 868 s each on 16 vCPUs (AMD EPYC, Intel Xeon)."]}